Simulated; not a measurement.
{"formula": "LiAc(SO4)2", "space_group": "P-3m1", "property": "orbital make-up of the electronic states", "method": {"name": "r²SCAN, with Löwdin's projections of the states", "program": "our DFT code", "known_error": "In our tests on 61 crystals, our DFT code and VASP agreed within 0.05 eV on a centre and 1 point on a share nine times in ten, but another choice of orbitals often changes a share by 10 to 60% of itself, and typically moves a centre by 0.1 eV, or by 0.3 for an early metal's d and 0.7 for a metal's p."}, "notes": ["Our DFT code projects the states on free atoms' orbitals, made orthogonal by Löwdin's method, and our own script averages over energy, so counts and shares are approximate.", "A shell's centre is the mean energy of the middle 80% of its filled states, over all its element's atoms, and its marks are the means around their 10% and 90% points. Its count includes its share of the bonds, so a formally empty shell has one too.", "What a shell has below the lowest energy that is counted, as in the 2s bands of N, O and F, is left out, so its count can be short.", "Energies are from the valence-band top, and states are counted down to −12 eV. A shell may have gaps between its marks, so its centre is a mean and needn't be a level. Weight in a distant band can pull a mark far out, and the centre too.", "The shares of the highest filled and the lowest empty state are means over any states that are degenerate with them. Those within 0.3 eV can differ, since a flatter band nearby can outweigh that state.", "The d shell of Ac is wide enough to take in part of the neighbours' states, so its weight in the filled states can be too high.", "The f shell of Ac is empty in the free atom, so its count is mixed in from other states, and its weight in the filled states depends much on the projection.", "The values leave out spin–orbit coupling.", "The remaining notes are on the crystal's structure and ground state.", "The gap in r²SCAN is typically 20 to 30% too narrow, by our tests."], "caution": "Some of these results are doubtful; see the notes after them.", "structure": {"cell": {"a": 5.154, "c": 6.995}, "sites": [["Li", "1a", 0, 0, 0], ["Ac", "1b", 0, 0, 0.5], ["S", "2d", "1/3", "2/3", 0.2621], ["O", "2d", "1/3", "2/3", 0.478], ["O", "6i", 0.1764, 0.8236, 0.1988]], "relaxed_in": "r²SCAN", "starting_structure": "a calculated one from the Alexandria database"}, "values": {"filled_shells": {"Ac 6d": {"electrons_per_atom": 1.0, "centre_eV": -3.85, "lower_mark_eV": -7.3, "upper_mark_eV": -1.0}, "Ac 5f": {"electrons_per_atom": 0.4, "centre_eV": -3.2, "lower_mark_eV": -6.7, "upper_mark_eV": -0.7}, "S 3p": {"electrons_per_atom": 1.2, "centre_eV": -6.22, "lower_mark_eV": -6.8, "upper_mark_eV": -4.7}, "O 2p": {"electrons_per_atom": 4.8, "centre_eV": -2.91, "lower_mark_eV": -6.7, "upper_mark_eV": -0.6}}, "shares_within_0.3_eV_of_the_valence_band_top_percent": {"O 2p": 99, "the rest": 1}, "shares_within_0.3_eV_of_the_conduction_band_bottom_percent": {"Ac 6d": 40, "S 3p": 5, "O 2p": 4, "the rest": 50}, "shares_of_the_highest_filled_state_percent": {"O 2p": 99, "the rest": 1}, "shares_of_the_lowest_empty_state_percent": {"Ac 6d": 34, "S 3p": 4, "O 2p": 3, "the rest": 60}}, "ground_state": {"method": "r²SCAN", "program": "our DFT code", "energy_above_hull_meV_per_atom": 5, "magnetic_order": "none"}, "notes_on_the_results": {"notes": ["The rest of the states lies in shells that aren't named, such as most elements' outer s, or in no orbital, as between the atoms. At the conduction-band bottom it is so large that the named shells are a poor description. Most metals' empty p shells aren't projected on, so their neighbours' counts and shares take in part of that weight."]}, "run_times": {"this_property": ["Our DFT code, r²SCAN single point with density of states (12 atoms, 144 k-points, 1,352-point k-mesh for the density of states): 14 s on 16 vCPUs (Intel Xeon)."]}}